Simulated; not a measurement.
{"material": "amorphous As₂₉Ge₂₈Se₄₃", "nominal_atomic_percent": {"As": 29.0, "Ge": 28.0, "Se": 43.0}, "how_its_cells_were_made": "A learned potential (a NEP) cooled 6 melts of about 100 atoms (starting temperature 1200 K) at 0.7 K/ps, under 0.3 GPa, and another, PET-MAD, annealed them. VASP, in r²SCAN+rVV10 without spin, then relaxed each glass's atoms and volume at 0 K. The melts were cooled under a load, which was chosen to bring six trial glasses near their measured densities. So fast a quench leaves more disorder than a real glass has, and the composition may really crystallise or unmix.", "cell": "Number 4 of 6. One cell's values scatter about the glass's.", "atoms_in_the_cell": {"As": 30, "Ge": 29, "Se": 44}, "structure": {"method": "A learned potential's quench, last relaxed in r²SCAN+rVV10 by our DFT code.", "cubic_cell_side_angstrom": 14.178, "positions_angstrom": {"As": [[9.18, 5.56, 8.59], [11.86, 3.12, 9.09], [5.51, 13.45, 12.2], [7.9, 9.3, 8.63], [12.01, 2.85, 0.78], [7.88, 3.57, 9.15], [10.54, 4.36, 5.22], [9.39, 8.65, 14.09], [14.04, 2.23, 9.87], [7.89, 10.52, 0.74], [10.73, 3.71, 11.25], [4.36, 11.19, 5.32], [4.21, 9.95, 14.08], [10.51, 1.02, 9.12], [3.3, 11.97, 1.1], [1.13, 4.39, 9.94], [13.75, 10.56, 1.33], [8.96, 2.73, 4.22], [12.64, 3.97, 12.82], [11.58, 6.11, 13.47], [10.77, 1.01, 3.8], [0.23, 11.06, 13.17], [7.32, 6.97, 9.41], [9.05, 2.16, 7.5], [10.97, 6.15, 11.02], [10.34, 13.37, 1.37], [14.09, 1.47, 0.69], [3.11, 3.07, 9.36], [9.26, 12.14, 13.66], [12.23, 10.1, 13.64]], "Ge": [[13.22, 7.9, 13.03], [10.76, 0.98, 13.91], [1.83, 8.48, 11.65], [7.34, 0.42, 7.35], [1.82, 2.97, 1.15], [7.45, 13.83, 13.77], [1.65, 4.39, 3.22], [5.31, 12.09, 9.68], [3.54, 5.75, 13.3], [11.4, 14.05, 7.14], [8.74, 7.13, 11.42], [9.32, 8.05, 5.42], [3.82, 2.49, 11.8], [11.31, 9.6, 5.64], [6.14, 3.8, 7.45], [13.75, 13.44, 13.27], [3.57, 13.9, 13.72], [12.92, 12.2, 7.62], [2.91, 5.8, 6.46], [12.8, 12.84, 1.34], [8.86, 5.76, 6.22], [3.91, 6.55, 1.41], [0.86, 10.01, 5.71], [0.58, 3.3, 6.2], [5.98, 3.21, 0.77], [9.93, 13.34, 5.26], [1.95, 11.27, 9.02], [5.12, 12.7, 2.56], [10.38, 5.55, 3.07]], "Se": [[3.45, 12.79, 8.06], [2.92, 3.54, 5.19], [6.11, 10.84, 3.63], [9.57, 9.34, 11.76], [0.21, 12.27, 5.76], [13.61, 4.32, 4.16], [11.59, 10.23, 7.9], [7.57, 13.4, 5.32], [4.96, 8.64, 1.79], [12.53, 5.96, 2.19], [2.92, 10.57, 11.1], [0.61, 1.39, 7.75], [3.81, 1.63, 1.24], [1.3, 8.06, 13.94], [9.03, 3.85, 2.02], [12.4, 1.36, 5.58], [10.76, 11.38, 4.11], [5.31, 1.64, 6.94], [5.64, 9.64, 9.23], [13.89, 8.02, 10.7], [13.34, 8.58, 4.8], [5.41, 4.36, 12.71], [7.55, 12.93, 9.0], [7.79, 6.87, 13.6], [3.65, 6.99, 11.29], [3.97, 13.45, 4.52], [2.63, 9.86, 4.15], [14.1, 12.35, 9.67], [9.03, 7.56, 3.1], [1.57, 9.23, 7.85], [1.96, 6.68, 2.81], [6.61, 5.22, 5.61], [8.62, 1.62, 13.03], [11.94, 0.08, 11.98], [6.35, 10.43, 13.08], [1.73, 0.12, 12.28], [5.72, 1.25, 10.9], [4.3, 5.02, 8.53], [7.44, 9.24, 6.24], [14.11, 0.18, 2.69], [6.83, 0.07, 1.93], [0.67, 5.31, 7.69], [5.23, 4.89, 2.41], [1.57, 4.39, 13.41]]}}, "density": {"method": "The volume that VASP's r²SCAN+rVV10 gave after the learned potential's quench.", "known_error": "It was about 4% under the measured density in 32 chalcogenide glasses and films.", "g_per_cm3": 4.56}, "thermal_conductivity": {"method": "Calculated by the harmonic theory of Allen and Feldman, in r²SCAN+rVV10 without spin, by our plane-wave PAW DFT code. That relaxed the cell's atoms again at its volume, to 0.003 eV/Å, and found its force constants by perturbation theory, at 300 eV and Γ. They were interpolated to 4×4×4 wavevectors, with the long-ranged forces of the Born charges. A mode's diffusivity sums its couplings to the others by the heat flux, and we gave that sum's delta function a Gaussian's standard deviation of 0.42 meV, which is four spacings of the lower half of the modes. The modes have Bose–Einstein statistics, and the structure is frozen at every temperature. Anharmonicity, the long free paths of sound waves, any electrons' heat and a film's interfaces are left out.", "known_error": "It usually reads low, and it failed its check on changes. For about 35 chalcogenide glasses and films at room temperature, it gave a median of about 0.75 of the measured value, and 0.6 to 1.15 for eight in ten. Most bulk selenides read about 0.7, as did Ge₂Sb₂Te₅, the best-measured film, while one laboratory's films and two Te-rich glasses mostly read high. It followed the changes among bulk Ge–Ga–Se glasses, but among like tellurides it did worse than assuming none. Other temperatures are unchecked, and many such glasses soften or crystallise below 600 K.", "at_300_k_w_per_m_k": 0.179, "along_x_y_and_z_at_300_k_w_per_m_k": [0.188, 0.203, 0.147], "by_temperature_w_per_m_k": {"100 K": 0.158, "150 K": 0.17, "200 K": 0.175, "250 K": 0.178, "300 K": 0.179, "400 K": 0.181, "500 K": 0.182, "600 K": 0.182}}, "dielectric_response": {"method": "Perturbation theory in r²SCAN+rVV10 by our DFT code, on one shifted k-point, with the ions' part from the harmonic modes at Γ. One soft mode can dominate that part in a cell.", "known_error": "These weren't checked against measurements, and defect levels in a quenched cell's gap can inflate them. In 99 chalcogenide cells the electronic constant was a median 6% above that of a method in VASP, and the static one 9%. In this cell, the program warned that the k-points may be too few for this response.", "electronic_dielectric_constant": 9.97, "static_dielectric_constant": 15.3, "mean_born_charges_e": {"As": 0.22, "Ge": 2.09, "Se": -1.53}}, "run_times": ["r²SCAN+rVV10 relaxation, perturbation theory with a field and Allen–Feldman sums in our DFT code (103 atoms): 957 s on 16 vCPUs (AMD EPYC)."]}